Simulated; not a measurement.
{"formula": "HfNI", "space_group": "R-3m", "property": "lattice thermal conductivity", "of": {"temperature_K": 300}, "method": {"name": "the phonons' Boltzmann equation with three-phonon, four-phonon and isotope scattering, and wave-like tunnelling between branches, on forces from r²SCAN+rVV10", "program": "The DFT code, phono3py 4.13 and FourPhonon 1.3, with our own scripts for the force constants", "known_error": "In our test of r²SCAN+rVV10 near 300 K on 14 crystals of layers or chains, and none of molecules, it was typically a factor of 1.4 from the measured value, and mostly too high."}, "notes": ["The conductivity is a mean over directions, for the perfect lattice as it is at 0 K, whether or not that survives to this temperature.", "The force constants were fitted to the forces in 124 randomly displaced supercells, with Born charges found by perturbation theory with r²SCAN.", "Across weak bonds the value is the least sure: in three layered crystals, other random supercells moved it by 11 to 24%, and the ratio of the best direction to the worst by up to 37%.", "The strongest bonds set the cubic forces' share, which says little of a loosely held atom.", "The carriers' medians are weighted by the heat that each mode carries, and that of the free path needn't be the product of the other two. These medians follow whichever modes still carry the heat, so more scattering can raise them.", "The carriers' speed along a direction is only its part that way, and the figures that name no direction are of the mean.", "Branches are counted from the lowest at each wavevector.", "The phonons' mesh has 2,025 wavevectors, and a listed mode's share of the heat is that of all its equivalent wavevectors together. The modes nearest Γ also stand for the longer waves that the mesh misses, so their shares, and those of the lowest frequencies, depend on the mesh.", "Tunnelling between branches is in the conductivity, and is left out of the shares of the heat and of the medians.", "The grains' walls are taken to scatter every phonon. The values by axis within one grain include tunnelling.", "The crystal is taken as perfectly ordered, and any mixing of its elements on one kind of site, as in a solid solution, would usually lower the conductivity, and greatly if their masses differ widely.", "Wavevectors q are in the reciprocal axes of the conventional cell.", "The values leave out spin–orbit coupling.", "The remaining notes are on the crystal's structure and ground state.", "A real form can lie above another if it is made at high pressure or temperature. DFT can also misrank two forms, as r²SCAN puts rutile above anatase, and hcp Co above bcc.", "The gap in r²SCAN+rVV10 is typically 20 to 30% too narrow, by our tests.", "With spin–orbit coupling a gap in r²SCAN+rVV10 is usually too narrow, so it needn't be nearer the real one than the gap without."], "caution": "Some of these results are doubtful; see the notes after them.", "structure": {"cell": {"a": 3.688, "c": 31.475}, "sites": [["Hf", "6c", 0, 0, 0.2068], ["N", "6c", 0, 0, 0.1392], ["I", "6c", 0, 0, 0.3901]], "relaxed_in": "r²SCAN+rVV10", "starting_structure": "a calculated one from the Materials Project"}, "values": {"conductivity_W_per_m_K": 14, "conductivity_by_axis_W_per_m_K": {"a": 20, "b": 20, "c": 1.3}, "isotopically_pure_conductivity_W_per_m_K": 14, "conductivity_in_100_nm_grains_W_per_m_K": 8.1, "conductivity_by_axis_within_one_100_nm_grain_W_per_m_K": {"a": 12, "b": 12, "c": 0.53}, "frequency_below_which_heat_is_carried_in_100_nm_grains_cm-1": {"50%": 84, "90%": 135}, "percent_of_heat_by_the_lowest_three_branches_in_100_nm_grains": 58, "lattice_thermal_diffusivity_mm2_per_s": 8.0, "isochoric_heat_capacity_MJ_per_m3_K": 1.7, "heat_carriers": {"median_free_path_nm": 51, "median_speed_km_per_s": 2.3, "median_lifetime_ps": 21, "percent_of_heat_capacity_that_carries_half_the_heat": 3.7}, "heat_carriers_along_the_best_direction": {"median_speed_km_per_s": 1.9, "median_lifetime_ps": 21, "percent_of_heat_capacity_that_carries_half_the_heat": 2.5}, "heat_carriers_along_the_worst_direction": {"median_speed_km_per_s": 1.2, "median_lifetime_ps": 98, "percent_of_heat_capacity_that_carries_half_the_heat": 0.07}, "frequency_below_which_heat_is_carried_cm-1": {"50%": 69, "90%": 124}, "percent_of_heat_by_frequency_cm-1": {"0 to 20": 10, "20 to 40": 22, "40 to 60": 11, "60 to 80": 18, "80 to 100": 14, "100 to 120": 14, "120 to 140": 7, "140 to 160": 2, "over 160": 4}, "percent_of_heat_by_branch": {"1": 21, "2": 24, "3": 24, "4": 6, "5": 5, "6": 5, "7 to 18": 16}, "modes_that_carry_the_most_heat": [{"branch": 3, "at": "q = (1/15, 0, 0)", "equivalent_wavevectors": 6, "frequency_cm-1": 32, "speed_km_per_s": 4.5, "lifetime_ps": 77, "percent_of_heat": 2.6}, {"branch": 3, "at": "q = (1/15, 0, 1/3)", "equivalent_wavevectors": 6, "frequency_cm-1": 32, "speed_km_per_s": 4.4, "lifetime_ps": 75, "percent_of_heat": 2.1}, {"branch": 3, "at": "q = (0, 1/15, 1/3)", "equivalent_wavevectors": 6, "frequency_cm-1": 32, "speed_km_per_s": 4.4, "lifetime_ps": 72, "percent_of_heat": 2.0}, {"branch": 2, "at": "q = (1/15, 0, 0)", "equivalent_wavevectors": 6, "frequency_cm-1": 18, "speed_km_per_s": 2.5, "lifetime_ps": 140, "percent_of_heat": 1.6}, {"branch": 3, "at": "q = (1/15, 0, 2/3)", "equivalent_wavevectors": 6, "frequency_cm-1": 33, "speed_km_per_s": 4.3, "lifetime_ps": 69, "percent_of_heat": 1.4}, {"branch": 3, "at": "q = (0, 1/15, 2/3)", "equivalent_wavevectors": 6, "frequency_cm-1": 32, "speed_km_per_s": 4.3, "lifetime_ps": 64, "percent_of_heat": 1.2}, {"branch": 2, "at": "q = (0, 1/15, 1/3)", "equivalent_wavevectors": 6, "frequency_cm-1": 19, "speed_km_per_s": 2.5, "lifetime_ps": 140, "percent_of_heat": 1.2}, {"branch": 2, "at": "q = (1/15, 0, 1/3)", "equivalent_wavevectors": 6, "frequency_cm-1": 18, "speed_km_per_s": 2.5, "lifetime_ps": 120, "percent_of_heat": 1.1}], "heat_capacity_weighted_anharmonic_linewidth_percent_of_frequency": 0.86, "cubic_forces_at_classical_thermal_displacements_percent_of_harmonic": 13, "four_phonon_percent_of_heat_carrying_phonons_scattering": 8, "tunnelling_percent_of_conductivity": 1}, "ground_state": {"method": "r²SCAN+rVV10", "program": "dft", "energy_above_hull_meV_per_atom": 40, "magnetic_order": "none"}, "notes_on_the_results": {"notes": ["The conductivity would be 13% higher without four-phonon scattering, and 10% lower in the relaxation-time approximation.", "Our own correction for the longest sound waves, which phono3py's mesh samples poorly, gives 7% of the conductivity.", "By the fitted force constants, the lowest optical mode at Γ is 64 cm⁻¹, moving the atoms mostly perpendicular to c, with 93% of its kinetic energy on I; and the lowest mode of the waves that double the cell, at q = (0, 0, 3/2), is 11 cm⁻¹, moving the atoms mostly perpendicular to c, with 57% of its kinetic energy on Hf and 38% on I. Under 40 cm⁻¹ the fit can be off by tens of cm⁻¹, and can hide a weak instability. A mode can be low because its atoms are heavy, so these shares needn't show which atom is held most loosely.", "A separate calculation of its harmonic spectrum, by frozen waves, found no imaginary mode at its own wavevectors.", "The remaining notes are on the crystal's structure and ground state.", "The crystal lies 40 meV per atom above another structure of this formula, one built by analogy with a form of ZrNI, in space group Pmmn."]}, "run_times": {"this_property": ["Drawing of randomly displaced supercells: 1 s on 4 vCPUs (Intel Xeon).", "r²SCAN+rVV10 single point, 92 runs: from 6 s (30 atoms, 12 k-points) to 18 s (30 atoms, 20 k-points) on 16 vCPUs (AMD EPYC), summing to 17 min.", "r²SCAN+rVV10 single point, 36 runs: from 15 s (18 atoms, 18 k-points) to 28 s (24 atoms, 15 k-points) on 4 vCPUs (AMD EPYC), summing to 12 min.", "r²SCAN DFPT permittivity and Born charges with their ground state (6 atoms, 128 k-points, further k-points of its own for the field's response): 54 s on 4 vCPUs (AMD EPYC).", "phono3py and FourPhonon, phonon Boltzmann transport with three-phonon scattering and randomly sampled four-phonon processes, after a fit of force constants to given forces (6 atoms, 2,025 three-phonon q-points): 4.3 min on 16 vCPUs (AMD EPYC).", "Together these used 6.5 vCPU-hours."]}}